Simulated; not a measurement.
{"formula": "Ca3Ga3TaSi2O14", "space_group": "P321", "property": "the elastic constants, and the bulk, shear and Young's moduli, in a hybrid", "method": {"name": "small strains in a hybrid, starting from the crystal as relaxed in r²SCANh", "program": "dft", "run_in": "r²SCANh", "as_run": ["The DFT code strained the relaxed crystal in r²SCANh. Its stresses are corrected for a coarse k-mesh by runs of r²SCAN."], "in_general": "The crystal is strained slightly along each independent direction, in the hybrid that relaxed it and its own magnetic order. Each cell's atoms are relaxed on a coarse k-mesh, and r²SCAN's change of stress on a fine one corrects for that, except in a magnetic or correlated insulator, or where a strain nearly closes r²SCAN's gap. The moduli are Hill's means at 0 K. The DFT code relaxes the crystal and each strained cell's atoms, and gives the stresses. Our own scripts combine them and fit the constants."}, "notes": ["The DFT code strained the relaxed crystal in r²SCANh. Its stresses are corrected for a coarse k-mesh by runs of r²SCAN."], "structure": {"cell": {"a": 8.091, "c": 4.97}, "sites": [["Ca", "3e", 0.4235, 0, 0], ["Ga", "3f", 0.7448, 0, 0.5], ["Ta", "1a", 0, 0, 0], ["Si", "2d", "1/3", "2/3", 0.551], ["O", "2d", "1/3", "2/3", 0.2305], ["O", "6g", 0.0849, 0.2249, 0.2362], ["O", "6g", 0.1555, 0.679, 0.6893]], "relaxed_in": "r²SCANh", "starting_structure": "a measured one from the Crystallography Open Database"}, "values": {"bulk_modulus_in_GPa": 115, "shear_modulus_in_GPa": 42, "Young's_modulus_in_GPa": 113}, "notes_on_the_results": {"notes": ["Elastic constants in GPa (atoms relaxed under strains of about 1%, x along a and y in the plane of a and b): C₁₁ = 163, C₁₂ = 78.6, C₁₃ = 81.6, C₃₃ = 235, C₄₄ = 34.2, C₁₄ = −0.8.", "A polycrystal, by Hill's mean: bulk modulus 115 GPa, shear modulus 42.3 GPa, Young's modulus 113 GPa, Poisson's ratio 0.34.", "Held at the hybrid's lattice and not its own, and with its atoms relaxed, r²SCAN gives a bulk modulus of 115 GPa and a shear modulus of 42.0 GPa."]}, "run_times": {"this_calculation": ["r²SCAN relaxation in a fixed cell for the elastic constants, 5 runs (23 atoms, 72 k-points): from 16 s (5 steps) to 24 s (6 steps) on 16 vCPUs, summing to 97 s.", "r²SCANh relaxation in a fixed cell for the elastic constants, 4 runs (23 atoms, 16 k-points): from 22 s (4 steps) to 32 s (3 steps) on 16 vCPUs, summing to 1.8 min.", "r²SCAN single point for the elastic constants, 8 runs (23 atoms): from 10 s (16 k-points) to 33 s (72 k-points) on 4 vCPUs, summing to 2.8 min.", "Together these used 66 vCPU-minutes."]}}